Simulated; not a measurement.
{"formula": "KNa2P3O9", "space_group": "P-1", "property": "point defect", "of": {"defect": "Mg on Na's site", "site": ["Na", "2i", 0.2274, 0.9273, 0.8294]}, "method": {"name": "DD-RSH-CAM supercell at one k-point, with the atoms held where r²SCAN left them after a search in PBEsol, and corrected for its size", "program": "VASP 6.6.1, with our DFT code for the band gap and the permittivities, and pydefect 0.10.1 for the correction", "known_error": "Seventeen donors' levels were 0.19 eV from measured ones on average, but the six deeper than 0.1 eV were 0.4 off and the worst 1.7."}, "notes": ["Charges from +1 to −1 were calculated, in a supercell of 90 atoms whose images lie 10.8 Å apart. There, at one mean-value k-point, away from Γ, VASP relaxed twelve defect structures with PBEsol, and then, with r²SCAN, the best at each charge that the defect held. A relaxation stops, often at its first step in the second functional, once it is predicted to gain under 4 meV more in the first or 8 meV in the second, and that gain is counted. One that runs out of steps may have up to 50 meV left. The size correction (after Kumagai and Oba) uses a static permittivity of 5.4 to 6.7 by axis. Of two sites it is on the one that is lowest at a charge of +1, by 0.18 eV in PBEsol. Its other charges were started only there, and on another site its levels may differ.", "This Mg has its usual valence at a charge of +1, so at −1 the last electrons may be trapped on the host's atoms beside it, or lie in its own 3s shell. Only the nearest neighbours are listed, so longer bonds may be left out.", "In our tests on nine oxides of Zn, Cd or main-group metals, DD-RSH-CAM's gap was always wider than the measured one, by 0.7 eV on average. So this gap may be too wide, and levels may lie nearer one edge or both than is given.", "The remaining notes are on the crystal's structure and ground state.", "The gap in r²SCAN is typically 20 to 30% too narrow, by our tests."], "caution": "Some of these results are doubtful; see the notes after them.", "values": {"host_band_gap_eV": 10.37, "stable_charges": null, "transition_levels": [{"charges": "+1/-1", "above_valence_band_eV": null, "below_conduction_band_eV": null}]}, "structure": {"cell": {"a": 6.728, "b": 6.878, "c": 9.449, "alpha": 86.91, "beta": 70.04, "gamma": 75.55}, "sites": [["K", "2i", 0.1588, 0.4648, 0.1628], ["Na", "2i", 0.2274, 0.9273, 0.8294], ["Na", "2i", 0.2851, 0.2166, 0.4869], ["P", "2i", 0.237, 0.7448, 0.4763], ["P", "2i", 0.2931, 0.9547, 0.1942], ["P", "2i", 0.3746, 0.3877, 0.7811], ["O", "2i", 0.0623, 0.6496, 0.5671], ["O", "2i", 0.1492, 0.8723, 0.3503], ["O", "2i", 0.1576, 0.0042, 0.0963], ["O", "2i", 0.248, 0.2659, 0.7386], ["O", "2i", 0.2583, 0.5785, 0.8697], ["O", "2i", 0.3326, 0.867, 0.548], ["O", "2i", 0.3943, 0.1067, 0.2294], ["O", "2i", 0.4317, 0.5682, 0.3662], ["O", "2i", 0.479, 0.7483, 0.1264]], "relaxed_in": "r²SCAN", "starting_structure": "a measured one from the Crystallography Open Database"}, "ground_state": {"method": "r²SCAN", "program": "our DFT code", "energy_above_hull_meV_per_atom": 1, "magnetic_order": "none"}, "notes_on_the_results": {"notes": ["VASP then ran DD-RSH-CAM on three of the defect's structures and on the perfect cell, with the atoms held. Those are the states that were stable in r²SCAN or might become so, and the hybrid hasn't tested any other charge. The valence-band top is the perfect cell's highest level, moved by r²SCAN's step from its k-point to the true top, and the gap of 10.4 eV is DD-RSH-CAM's by our DFT code. DD-RSH-CAM's share of exact exchange falls from 100% at short range to 44% at long range, which is the inverse of the crystal's electronic permittivity, and is half way between at 0.3 Å.", "The study in r²SCAN has these doubts. At a charge of −1, but for the move of the conduction-band bottom to HSE06's, electrons are bound hardly more deeply than in the perfect crystal, if at all, and may lie on the host. So that charge isn't counted. Whether a charge more negative than +1 is stable isn't known, since that turns on an energy that this method can't give. The hybrid ran only on its structures, so a level beside a charge of −1 isn't settled here either.", "As the Fermi level rises through the gap, the defect's charge seems to go from +1 to −1. (+1/−1) isn't settled, and came out 7.85 eV above the valence-band top and 2.52 eV below the conduction-band bottom. It takes more than one electron at once (negative U), and there the charge 0 lies 0.96 eV higher.", "Counting from the valence-band top, the study from r²SCAN's energies, in HSE06's gap of 7.2 eV, has (+1/−1) at 5.40 eV. That puts (+1/−1) 1.76 eV below HSE06's conduction-band bottom. Not all of that study's levels are settled.", "At a charge of +1, it has 6 O at 2.10 to 2.26 Å, where Na had 6 O at 2.36 to 2.54 Å. At a charge of −1, it has 6 O at 1.94 to 2.29 Å, where Na had 6 O at 2.36 to 2.54 Å, and 3 O atoms have moved 0.9 to 1.1 Å off their sites.", "At a charge of −1, DD-RSH-CAM leaves a force of 1.3 eV/Å, net of any in the perfect cell, on an atom, so that state might gain up to some tenths of an eV by relaxing.", "At a charge of −1 the extra electrons spread widely from each of the search's usual starting structures that settled in PBEsol, whose conduction band lies too low. So four distorted starting structures were relaxed again at a k-point where that band lies 0.85 eV higher. The lowest structure that kept those electrons localised was relaxed in r²SCAN at the usual k-point, and kept them there too."]}, "run_times": {"this_property": ["Our DFT code, r²SCAN DFPT permittivity and Born charges with their ground state (30 atoms, 24 k-points, further k-points of its own for the field's response): 16 s on 16 vCPUs (AMD EPYC).", "Our DFT code, RPA@r²SCAN dielectric matrix at one q-point with its ground state (30 atoms, 2 k-points, 1,659 empty bands, 150 eV screening cutoff): 50 s on 16 vCPUs (AMD EPYC).", "Our DFT code, DD-RSH-CAM single point (30 atoms, 18 k-points): 79 s on 16 vCPUs (AMD EPYC).", "Our DFT code, DD-RSH-CAM's screened stand-in single point with band energies (30 atoms, 18 k-points, bands at 3 k-points): 3.0 min on 16 vCPUs (AMD EPYC).", "Our DFT code, r²SCAN single point (30 atoms, 24 k-points): 23 s on 4 vCPUs (AMD EPYC).", "Our DFT code, HSE06 single point with band energies (30 atoms, 18 k-points, bands at 3 k-points): 2.1 min on 16 vCPUs (AMD EPYC).", "Our DFT code, r²SCAN single point with band energies (30 atoms, 60 k-points, bands at 4 k-points): 13 s on 16 vCPUs (AMD EPYC).", "Our DFT code, r²SCAN DFPT Γ-point phonons, permittivity and Born charges with their ground state (30 atoms, 24 k-points, further k-points of its own for the field's response): 87 s on 16 vCPUs (AMD EPYC).", "pydefect, finite-size charge corrections, 14 runs: 2 to 4 s each on 4 vCPUs, summing to 34 s.", "Its runs, timed or not, include those on the perfect crystal, and the semilocal search for the defect's structures."]}}